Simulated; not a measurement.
{"material": "amorphous SiO₂/largely crystalline HfO₂ with an oxide layer of 50% Al and 50% Hg", "family": "dipole layers between amorphous silica and largely crystalline hafnia", "design": {"dopant": "Hg", "codopant": "Al", "share": 50}, "added_cations_1e14_per_cm2": {"Al": 3.63, "Hg": 3.63}, "method": "Learned potentials made this structure. NEP89 quenched the two films, and PET-MAD relaxed them, and then, with every mass set to 25 u, melted the middle of the stack at 5000 K, held it at 3200 K for 4.5 ps, cooled it to 1400 K in 9 ps and then to 100 K, and relaxed it. r²SCAN at 500 eV (PAW, Γ point, dipole correction) then relaxed it for up to 12 steps, towards 0.12 eV/Å. Atoms tagged 0 stayed where the potentials put them, and those tagged 2 moved as one body. The undoped stacks' and crystalline oxides' values were calculated beforehand in the DFT code, with the same PAW files. A threshold shift is the vacuum step of a blank, which is the same stack with a layer of HfO₂, less this stack's.", "check_against_measurements": "This method missed its check: for six elements, differences between mean shifts were 0.32 V off, where 0.25 was allowed and predicting no change gives 0.44. That supports a large change's direction, and not its size. The other quantities are unchecked. Measured with Al alone, in other stacks: +40 mV for each 10¹⁴/cm² (Suarez-Segovia et al., IEEE Electron Device Letters), and +0.12 V for 0.56 nm of its oxide (Zheng et al., IEEE Transactions on Electron Devices, 2022). No measured shift was compared for Hg.", "limits": "There is no silicon channel, gate metal or fixed charge, and the layer was put at the interface by hand. The potentials have no explicit long-range electrostatics. PET-MAD's energies favour large dipoles more than r²SCAN's do, so it probably exaggerates differences between layers. The slab's free faces can set its gap. The melt's height is fixed by an assumed volume for each oxide, which the added thickness mostly repeats.", "note": "This is one small glass. Its step scatters from glass to glass by 0.6 to 1.2 V, depending on the layer, so only the mean of many is a prediction. A state's shares are as the DFT code divides it among the atoms, and another division would give other shares.", "zero_of_the_shifts": "The blank only adds HfO₂ to HfO₂, which should shift nothing, yet its vacuum step lies 0.26 ± 0.05 V from that of the stack with no layer, for an unknown cause. So the zero of these shifts is unsure by about that much, and those from the blank were mostly more negative than the measured ones.", "threshold_shift_of_all_cells_V": {"mean": -0.323, "standard_error": 0.075, "cells": 103, "mean_from_the_stack_with_no_layer": -0.052}, "r2SCAN": {"vacuum_step_hafnia_less_silica_eV": -1.354, "slab_gap_eV": 3.322, "highest_filled_state_shares": {"Si": 0.0, "O": 0.95, "Hf": 0.04, "Al": 0.0, "Hg": 0.0}, "lowest_empty_state_shares": {"Si": 0.02, "O": 0.48, "Hf": 0.04, "Al": 0.01, "Hg": 0.45}, "threshold_shift_V": -0.668, "largest_force_left_eV_per_angstrom": 0.103, "dopants": {"Al": {"effective_coordination_number": 4.17, "oxygen_bond_angstrom": 1.775, "share_of_its_oxygens_on_Si": 0.27, "share_of_its_oxygens_on_Hf": 0.73}, "Hg": {"effective_coordination_number": 2.06, "oxygen_bond_angstrom": 2.005, "share_of_its_oxygens_on_Si": 0.5, "share_of_its_oxygens_on_Hf": 0.5}}, "Si_O_Si_bridges": 44, "oxygens_on_one_Si": 8, "O_O_bonds": 0}, "structure_from_the_learned_potentials": {"cell_angstrom": [10.5, 10.5, 29.0], "elements": "Si O Si O Si O Si Si O O O Si O Si O O O Si O O O O Si O Si O O O O Si O O O O O O Si Si Si Si Si O O O O O Si O O O O O O O O O Si O O O Si Si O O O Si O Si O O Si Si O O Hf Hf O O Hf O Hf O O O O Hf Hf O Hf O Hf O O Hf O O O O O Hf O Hf O O O O Hf O O O O Hf O O Hf O O Hf Hf O O Hf O Hf Hf O Hf O O O Hf O O O Hf O O O O O O Hf Hf O O O Al O O O Hg O Hg Al O Hg Hg Al Al O O O", "tags": "010100001111110111111101100110010010111010000111100000100001010011010010121221122121122112221112211121211111221211112211122212121221221222121222111111111111111111", "positions_angstrom": [[3.743, 9.258, 7.433], [2.955, 8.141, 16.1], [0.996, 9.025, 6.591], [1.99, 5.512, 12.104], [5.669, 6.847, 7.599], [3.729, 0.395, 7.646], [1.188, 6.043, 6.272], [9.689, 3.949, 6.041], [7.79, 6.677, 11.365], [4.454, 7.114, 14.237], [4.21, 4.716, 13.388], [8.706, 1.22, 9.493], [4.612, 9.724, 14.604], [1.954, 5.435, 10.496], [6.398, 7.084, 9.024], [6.62, 5.914, 13.653], [3.849, 1.263, 13.254], [5.174, 5.676, 14.295], [0.543, 4.691, 10.011], [8.826, 10.417, 10.446], [5.253, 4.959, 15.778], [3.144, 2.299, 10.974], [3.985, 4.706, 6.393], [1.347, 0.964, 12.371], [2.603, 1.986, 12.475], [5.349, 4.508, 5.468], [6.988, 3.467, 7.301], [8.418, 2.523, 10.454], [2.104, 3.248, 13.353], [10.188, 5.199, 8.706], [9.614, 4.097, 7.668], [2.834, 9.362, 12.756], [8.946, 6.193, 8.991], [3.477, 3.138, 6.632], [1.743, 6.986, 10.043], [4.702, 2.614, 8.714], [4.315, 8.311, 15.31], [7.935, 5.739, 12.735], [4.223, 3.214, 10.167], [4.295, 1.884, 7.329], [7.215, 3.545, 10.874], [2.595, 9.152, 6.284], [4.532, 5.652, 7.644], [8.241, 4.316, 5.335], [0.747, 9.041, 8.202], [3.344, 4.63, 10.032], [4.2, 10.165, 13.111], [1.384, 9.526, 10.587], [7.829, 4.182, 12.236], [8.18, 1.117, 6.297], [0.695, 7.567, 5.925], [9.844, 1.242, 8.306], [0.072, 10.287, 6.103], [0.232, 5.026, 5.454], [5.275, 9.784, 11.998], [2.716, 5.594, 5.868], [6.854, 4.629, 6.15], [5.634, 1.477, 6.517], [7.288, 1.22, 8.708], [5.642, 3.09, 11.029], [9.772, 1.103, 6.655], [1.402, 9.843, 12.161], [5.046, 8.304, 7.096], [3.22, 8.6, 8.826], [7.042, 4.711, 9.777], [7.547, 6.232, 9.806], [6.85, 6.189, 6.66], [1.722, 8.489, 9.424], [0.929, 5.877, 7.883], [10.278, 2.436, 5.857], [2.562, 4.817, 13.439], [7.044, 1.832, 7.212], [8.19, 7.3, 15.743], [3.026, 2.949, 21.652], [7.689, 1.058, 16.761], [1.777, 6.441, 23.238], [5.88, 4.696, 23.662], [9.434, 4.485, 19.76], [2.824, 9.935, 19.528], [0.63, 4.692, 23.665], [1.777, 2.943, 23.238], [6.953, 3.398, 17.709], [8.275, 2.943, 21.653], [4.195, 1.238, 20.018], [9.174, 2.293, 17.744], [9.689, 8.191, 22.134], [7.027, 2.944, 23.239], [1.276, 2.908, 18.0], [2.818, 2.971, 19.545], [0.632, 8.192, 23.659], [4.439, 8.195, 22.134], [5.554, 9.945, 21.849], [4.188, 4.679, 19.977], [5.541, 4.755, 18.302], [1.436, 10.085, 17.951], [0.632, 1.194, 23.661], [8.274, 6.446, 21.652], [6.879, 1.137, 19.08], [1.703, 6.145, 17.65], [5.446, 8.146, 18.458], [3.073, 4.697, 23.61], [8.08, 6.439, 19.544], [0.303, 6.44, 21.849], [4.305, 2.886, 18.125], [6.746, 6.469, 18.074], [0.33, 7.65, 15.999], [8.077, 9.868, 19.542], [9.467, 8.363, 19.908], [0.305, 2.944, 21.848], [3.023, 9.943, 21.651], [9.251, 6.008, 13.61], [9.69, 4.692, 22.135], [1.651, 4.734, 19.737], [7.805, 10.019, 15.35], [0.271, 1.17, 18.49], [7.899, 2.013, 15.028], [8.324, 1.197, 23.61], [1.776, 9.942, 23.236], [0.178, 8.334, 18.066], [9.371, 1.163, 20.027], [4.1, 8.172, 20.042], [9.69, 1.194, 22.135], [5.881, 1.194, 23.664], [7.025, 6.444, 23.237], [7.995, 2.965, 19.419], [3.074, 8.194, 23.609], [2.826, 6.406, 19.502], [3.074, 1.195, 23.604], [7.071, 9.433, 17.752], [8.321, 4.695, 23.607], [4.439, 4.695, 22.135], [6.887, 4.684, 19.868], [8.325, 8.194, 23.61], [8.274, 9.945, 21.653], [0.285, 4.751, 18.162], [5.553, 2.944, 21.85], [3.024, 6.444, 21.652], [5.882, 8.196, 23.661], [1.648, 8.116, 19.456], [0.301, 9.943, 21.849], [9.646, 6.532, 18.265], [4.442, 1.194, 22.133], [7.028, 9.944, 23.24], [5.553, 6.446, 21.847], [9.425, 10.092, 17.887], [10.159, 5.022, 16.126], [5.116, 1.198, 18.416], [1.701, 1.208, 19.908], [5.557, 8.128, 16.322], [4.272, 6.456, 18.131], [9.054, 3.567, 15.322], [0.202, 9.068, 12.887], [7.072, 10.1, 11.322], [1.895, 6.782, 15.984], [4.403, 9.994, 18.269], [5.284, 2.866, 15.595], [9.29, 9.677, 14.07], [7.242, 8.576, 16.193], [9.607, 6.523, 15.282], [5.697, 1.123, 16.653], [2.072, 5.58, 14.751], [6.889, 8.203, 19.935]]}, "structure_after_r2SCAN": {"cell_angstrom": [10.5, 10.5, 29.0], "elements": "Si O Si O Si O Si Si O O O Si O Si O O O Si O O O O Si O Si O O O O Si O O O O O O Si Si Si Si Si O O O O O Si O O O O O O O O O Si O O O Si Si O O O Si O Si O O Si Si O O Hf Hf O O Hf O Hf O O O O Hf Hf O Hf O Hf O O Hf O O O O O Hf O Hf O O O O Hf O O O O Hf O O Hf O O Hf Hf O O Hf O Hf Hf O Hf O O O Hf O O O Hf O O O O O O Hf Hf O O O Al O O O Hg O Hg Al O Hg Hg Al Al O O O", "tags": "010100001111110111111101100110010010111010000111100000100001010011010010121221122121122112221112211121211111221211112211122212121221221222121222111111111111111111", "positions_angstrom": [[3.743, 9.258, 7.433], [2.837, 8.028, 16.002], [0.996, 9.025, 6.591], [1.931, 5.46, 12.112], [5.669, 6.847, 7.599], [3.729, 0.395, 7.646], [1.188, 6.043, 6.272], [9.689, 3.949, 6.041], [7.743, 6.649, 11.363], [4.37, 6.978, 14.175], [4.137, 4.599, 13.329], [8.706, 1.203, 9.49], [4.574, 9.581, 14.546], [1.942, 5.406, 10.503], [6.398, 7.084, 9.024], [6.543, 5.804, 13.618], [3.802, 1.159, 13.233], [5.099, 5.541, 14.252], [0.536, 4.673, 10.001], [8.798, 10.384, 10.422], [5.16, 4.799, 15.72], [3.146, 2.246, 10.969], [3.985, 4.706, 6.393], [1.312, 0.891, 12.344], [2.571, 1.904, 12.451], [5.349, 4.508, 5.468], [6.988, 3.467, 7.301], [8.431, 2.505, 10.445], [2.042, 3.152, 13.324], [10.188, 5.199, 8.706], [9.614, 4.097, 7.668], [2.784, 9.272, 12.721], [8.946, 6.193, 8.991], [3.477, 3.138, 6.632], [1.766, 6.958, 10.04], [4.702, 2.614, 8.714], [4.218, 8.174, 15.245], [7.879, 5.696, 12.721], [4.217, 3.185, 10.178], [4.295, 1.884, 7.329], [7.215, 3.516, 10.854], [2.595, 9.152, 6.284], [4.532, 5.652, 7.644], [8.241, 4.316, 5.335], [0.747, 9.041, 8.202], [3.333, 4.596, 10.052], [4.155, 10.064, 13.07], [1.332, 9.48, 10.578], [7.829, 4.148, 12.212], [8.18, 1.117, 6.297], [0.695, 7.567, 5.925], [9.844, 1.242, 8.306], [0.072, 10.287, 6.103], [0.232, 5.026, 5.454], [5.234, 9.713, 11.948], [2.716, 5.594, 5.868], [6.854, 4.629, 6.15], [5.634, 1.477, 6.517], [7.288, 1.22, 8.708], [5.643, 3.06, 11.021], [9.772, 1.103, 6.655], [1.35, 9.771, 12.15], [5.046, 8.304, 7.096], [3.22, 8.6, 8.826], [7.046, 4.686, 9.757], [7.539, 6.212, 9.799], [6.85, 6.189, 6.66], [1.72, 8.46, 9.418], [0.929, 5.877, 7.883], [10.278, 2.436, 5.857], [2.496, 4.717, 13.424], [7.044, 1.832, 7.212], [8.062, 7.142, 15.785], [2.854, 2.754, 21.621], [7.494, 0.927, 16.724], [1.605, 6.246, 23.207], [5.708, 4.501, 23.631], [9.283, 4.283, 19.709], [2.671, 9.75, 19.5], [0.459, 4.497, 23.634], [1.606, 2.749, 23.207], [6.785, 3.188, 17.675], [8.103, 2.748, 21.621], [4.027, 1.049, 19.979], [9.012, 2.082, 17.694], [9.517, 7.996, 22.103], [6.855, 2.749, 23.208], [1.107, 2.728, 17.98], [2.645, 2.788, 19.51], [0.461, 7.997, 23.628], [4.268, 8.001, 22.103], [5.382, 9.75, 21.818], [4.024, 4.499, 19.944], [5.394, 4.573, 18.286], [1.302, 9.883, 17.932], [0.461, 0.999, 23.63], [8.102, 6.252, 21.621], [6.71, 0.953, 19.049], [1.52, 6.055, 17.633], [5.297, 7.961, 18.416], [2.902, 4.502, 23.579], [7.918, 6.255, 19.516], [0.131, 6.245, 21.818], [4.133, 2.701, 18.102], [6.589, 6.27, 18.054], [0.206, 7.512, 15.969], [7.929, 9.68, 19.506], [9.299, 8.147, 19.89], [0.133, 2.749, 21.817], [2.852, 9.748, 21.62], [9.177, 6.004, 13.597], [9.518, 4.497, 22.104], [1.493, 4.567, 19.689], [7.735, 9.873, 15.34], [0.12, 0.969, 18.454], [7.644, 1.915, 15.002], [8.152, 1.002, 23.579], [1.604, 9.747, 23.204], [0.045, 8.124, 18.075], [9.21, 0.981, 19.992], [3.951, 7.979, 20.003], [9.518, 0.999, 22.103], [5.71, 0.999, 23.633], [6.854, 6.25, 23.206], [7.843, 2.767, 19.387], [2.903, 7.999, 23.578], [2.68, 6.233, 19.475], [2.902, 1.001, 23.572], [6.919, 9.271, 17.718], [8.149, 4.5, 23.576], [4.268, 4.5, 22.104], [6.729, 4.482, 19.844], [8.153, 8.0, 23.579], [8.102, 9.75, 21.622], [0.14, 4.586, 18.134], [5.382, 2.749, 21.819], [2.853, 6.249, 21.621], [5.711, 8.002, 23.63], [1.489, 7.937, 19.484], [0.129, 9.748, 21.817], [9.477, 6.338, 18.234], [4.27, 0.999, 22.102], [6.856, 9.749, 23.208], [5.382, 6.251, 21.816], [9.298, 9.864, 17.893], [10.014, 4.858, 16.085], [4.948, 1.014, 18.384], [1.535, 1.022, 19.879], [5.432, 7.961, 16.284], [4.108, 6.267, 18.078], [8.831, 3.441, 15.331], [0.152, 8.996, 12.874], [7.018, 10.069, 11.253], [1.782, 6.666, 15.959], [4.25, 9.805, 18.242], [5.105, 2.714, 15.585], [9.238, 9.532, 14.088], [7.115, 8.439, 16.162], [9.479, 6.392, 15.293], [5.501, 0.945, 16.618], [2.01, 5.438, 14.762], [6.728, 8.02, 19.893]]}, "run_times": ["melt and quench of 2 cells with the learned potential PET-MAD, 64 runs (162 atoms): 2,296 to 6,358 s each on 4 vCPUs (AMD EPYC, Intel Xeon).", "r²SCAN relaxation, 126 runs (162 atoms): 115 to 1,462 s each on 16 vCPUs (AMD EPYC, Intel Xeon).", "HSE06 single point, 4 runs (162 atoms): 617 to 666 s each on 16 vCPUs (AMD EPYC)."]}